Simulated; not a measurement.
{"formula": "Cs2RbKBr4", "space_group": "P2/m", "property": "band gap", "method": {"name": "HSE06, without phonons or spin–orbit coupling, but for the values that name the coupling", "program": "dft"}, "notes": ["The change that spin–orbit coupling makes to the gap is from HSE06 made self-consistent with it."], "values": {"band_gap_eV": 5.52, "gap_type": "direct", "valence_top_at": "Γ", "conduction_bottom_at": "Γ", "least_direct_gap_eV": 5.52, "band_gap_with_spin_orbit_eV": 5.35, "least_direct_gap_with_spin_orbit_eV": 5.35}, "structure": {"cell": {"a": 8.479, "b": 4.893, "c": 8.59, "beta": 109.18}, "sites": [["Cs", "1a", 0, 0, 0], ["Cs", "1e", 0.5, 0.5, 0], ["Rb", "1f", 0, 0.5, 0.5], ["K", "1g", 0.5, 0, 0.5], ["Br", "2m", 0.2492, 0, 0.7296], ["Br", "2n", 0.2635, 0.5, 0.2738]], "relaxed_in": "r²SCAN+rVV10", "starting_structure": "a calculated one from the Alexandria database"}, "ground_state": {"method": "r²SCAN+rVV10", "program": "dft", "energy_above_hull_meV_per_atom": 30, "band_gap_eV": 4.85, "magnetic_order": "none"}, "notes_on_the_results": {"on_the_method": {"known_error": "In our tests on ten ionic halides to which it gave 4 to 6 eV, HSE06 was 1.1 to 2.6 eV narrower than the measured band gap."}}, "run_times": {"this_property": ["HSE06 single point (8 atoms, 16 k-points): 8 s on 16 vCPUs (Intel Xeon).", "r²SCAN+SOC single point with band energies (8 atoms, 16 k-points, with a search for the band edges over many further k-points): 6 s on 16 vCPUs (Intel Xeon).", "HSE06 single point with band energies (8 atoms, 12 k-points, bands at 6 k-points): 7 s on 16 vCPUs (Intel Xeon).", "HSE06+SOC single point (8 atoms, 12 k-points): 30 s on 16 vCPUs (Intel Xeon).", "r²SCAN single point, 2 runs (8 atoms): 8 s (32 k-points) and 14 s (120 k-points) on 4 vCPUs (Intel Xeon).", "r²SCAN single point with band energies, 2 runs (8 atoms, 32 k-points): 8 s (bands at 5 k-points) and 15 s (bands at 68 k-points) on 4 vCPUs (Intel Xeon).", "Together these used 17 vCPU-minutes."]}}